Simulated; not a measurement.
{"formula": "MgTa2Co2", "space_group": "P4/mbm", "property": "Bader charges", "method": {"name": "r²SCAN, with Bader's analysis of the density", "program": "our DFT code", "known_error": "In our tests on over 100 crystals, our DFT code's and VASP's mean charges of an element differed by 0.01 e in the median, and by about 0.3 e at most, in perchlorates, where our DFT code's match a calculation with all the electrons."}, "notes": ["A Bader charge is not an oxidation state: in a salt it's usually smaller, and in an alloy it also counts how the atoms share the space.", "Our own script averages the atoms' charges, and gives any maximum of the density on a bond between two like atoms of a non-metal or metalloid to those atoms.", "Electrons between the atoms, as in an electride, count as an atom's unless the density has a maximum there.", "The values leave out spin–orbit coupling.", "The remaining notes are on the crystal's structure and ground state.", "r²SCAN puts the magnetic metals Cr, Fe and Co too low in energy beside many of their compounds, so one that has been made can seem unstable, most of all where that element is among its competing phases.", "r²SCAN can give a metal moments that are too large, or that the real one lacks, and can choose the wrong order."], "structure": {"cell": {"a": 7.099, "c": 2.987}, "sites": [["Mg", "2a", 0, 0, 0], ["Ta", "4h", 0.1637, 0.6637, 0.5], ["Co", "4g", 0.37, 0.87, 0]], "relaxed_in": "r²SCAN", "starting_structure": "a calculated one from the Alexandria database"}, "values": {"mean_charges_e": {"Mg": 1.54, "Ta": 0.66, "Co": -1.43}, "mean_basin_volumes_Å3": {"Mg": 5.7, "Ta": 17.6, "Co": 17.2}}, "ground_state": {"method": "r²SCAN", "program": "our DFT code", "energy_above_hull_meV_per_atom": 137, "magnetic_order": "antiferromagnetic"}, "run_times": {"this_property": ["Our DFT code, r²SCAN single point with Bader charges (10 atoms, 550 k-points, spin-polarised): 45 s on 16 vCPUs (AMD EPYC)."]}}